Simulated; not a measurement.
{"formula": "LaSeF", "space_group": "P6_3/mmc", "property": "Bader charges", "method": {"name": "r²SCAN+rVV10, with Bader's analysis of the density", "program": "our DFT code", "known_error": "In our tests on over 100 crystals, our DFT code's and VASP's mean charges of an element differed by 0.01 e in the median, and by about 0.3 e at most, in perchlorates, where our DFT code's match a calculation with all the electrons."}, "notes": ["Sites are numbered by element in the order of the structure's list, and are given only where an element's atoms differ by 0.05 e or more.", "A Bader charge is not an oxidation state: in a salt it's usually smaller, and in an alloy it also counts how the atoms share the space.", "Our own script averages the atoms' charges, and gives any maximum of the density on a bond between two like atoms of a non-metal or metalloid to those atoms.", "The remaining notes are on the crystal's structure and ground state.", "A crystal with this formula and space group has been made, but this one began from another, predicted structure, and needn't have the same arrangement of atoms.", "The gap in r²SCAN+rVV10 is typically 20 to 30% too narrow, by our tests."], "structure": {"cell": {"a": 4.324, "c": 18.565}, "sites": [["La", "2a", 0, 0, 0], ["La", "2c", "1/3", "2/3", 0.25], ["Se", "4f", "1/3", "2/3", 0.0878], ["F", "2b", 0, 0, 0.25], ["F", "2d", "1/3", "2/3", 0.75]], "relaxed_in": "r²SCAN+rVV10", "starting_structure": "a guess, made by putting other elements into another crystal's structure, and relaxing or resizing it with learned potentials"}, "values": {"mean_charges_e": {"La": 2.06, "Se": -1.25, "F": -0.81}, "charges_of_unlike_sites_e": {"La1": 1.86, "La2": 2.27}, "mean_basin_volumes_Å3": {"La": 20.7, "Se": 39.5, "F": 15.0}}, "ground_state": {"method": "r²SCAN+rVV10", "program": "our DFT code", "energy_above_hull_meV_per_atom": 135, "magnetic_order": "none"}, "notes_on_the_results": {"notes": ["The remaining notes are on the crystal's structure and ground state.", "The crystal lies 135 meV per atom above another structure of this formula, one from the Materials Project in space group P6_3/mmc too but with its atoms arranged differently."]}, "run_times": {"this_property": ["Our DFT code, r²SCAN+rVV10 single point with Bader charges (12 atoms, 162 k-points): 47 s on 4 vCPUs (Intel Xeon)."]}}